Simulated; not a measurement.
{"formula": "Li3Mg2NpO6", "space_group": "C2/m", "property": "refractive index and optical absorption", "method": {"name": "r²SCAN by independent particles, moved to HSE06's gap, without excitons, local fields, phonons or spin–orbit coupling", "program": "dft", "known_error": "We have no test on magnets, and in our tests on 54 other crystals with direct gaps over 1.2 eV, it missed the refractive index measured below the gap by 3% on average."}, "notes": ["Spin–orbit coupling, which is left out, splits a partly filled f shell, and may change the gap and this spectrum markedly.", "The onsets share the error of HSE06's gap. We have no test on such magnets, and in our tests on four magnetic dioxides of actinides HSE06 missed the measured gap by 0.3 eV on average.", "Coordinates of k are in the reciprocal axes of the conventional cell.", "The remaining notes are on the crystal's structure and ground state.", "A partly filled 5f shell has several states in r²SCAN, and a calculation can end in one that is up to 0.1 eV per atom above the lowest, with another gap and another ranking of the magnetic orders.", "The ground state's moments on neptunium are the spins alone, without the orbital moments that spin–orbit coupling brings. The real moments on neptunium, and their order, may be quite different, or they may vanish.", "r²SCAN puts the filled 5f levels of neptunium too high and the empty ones too low, so the real gap may be much wider than r²SCAN's, as it was by 1.5 to 2 eV in our tests of three dioxides.", "r²SCAN can choose the wrong magnetic order, or give one to a crystal that really has none."], "caution": "Some of these results are doubtful; see the notes after them.", "structure": {"cell": {"a": 5.293, "b": 9.464, "c": 5.139, "beta": 106.81}, "sites": [["Li", "2a", 0, 0, 0], ["Li", "4g", 0, 0.3008, 0], ["Mg", "4h", 0, 0.1699, 0.5], ["Np", "2d", 0, 0.5, 0.5], ["O", "4i", 0.2304, 0, 0.7206], ["O", "8j", 0.2415, 0.3308, 0.7365]], "relaxed_in": "r²SCAN", "starting_structure": "a calculated one from the Alexandria database"}, "values": {"refractive_index_at_long_wavelengths": 1.85, "electronic_permittivity": 3.42, "refractive_index_at_589_nm": 1.88, "refractive_index_at_589_nm_by_polarisation": {"at 34° from c": 1.82, "along b": 1.89, "at 17° from a": 1.93}, "birefringence_at_long_wavelengths": 0.102, "birefringence_at_589_nm": 0.107, "abbe_number": 38, "onset_of_direct_absorption_at_1_per_μm_eV": 3.19, "onset_above_band_gap_eV": 0.02, "onset_of_direct_absorption_at_10_per_μm_eV": 5.92, "direct_absorption_at_589_nm_per_μm": 0, "efficiency_of_an_ideal_solar_cell_0.5_μm_thick_by_direct_absorption_percent": 1.4}, "ground_state": {"method": "r²SCAN", "program": "dft", "energy_above_hull_meV_per_atom": 67, "magnetic_order": "ferromagnetic", "kind_of_order_is_decided_in_this_method": false}, "notes_on_the_results": {"notes": ["Every transition is moved up by 2.05 eV, which makes the least direct gap 3.17 eV, as in HSE06. That is also its band gap.", "The transition across r²SCAN's least direct gap, at a point near k = (0, 0, 0.25), is weak: its Kane energy 2|p|²/m is 0.01 eV, as a mean over polarisations. No transition at that point up to 3.0 eV higher has a mean Kane energy of 1 eV.", "Some polarisation reaches 1 per μm at 3.17 eV, and each has done so by 3.74 eV. But they don't all reach it at once until 3.95 eV.", "Up to 10 eV, the mean ε₂, smoothed by 0.1 eV, has peaks of 0.14 at 3.9 eV and 3.9 at 7.8 eV.", "Sunlight (AM1.5G) offers 1.1 mA/cm² above the band gap of 3.17 eV, of which a film 500 nm thick on a mirror, with no reflection at its front, absorbs 0.5. With only the radiative loss of a perfect absorber with that gap, a film's efficiency would be 1.4%. That is as uncertain as the absorption near the edge.", "The shift exceeds the gap that it corrects, so the strength of the absorption near the edge is uncertain. Where that absorption is strong, the index is uncertain too, even at long wavelengths. In a magnet one shift for all transitions is crude, and those within an ion's own shell, which colour many such crystals, are missing. With Np, spin–orbit coupling could lower the edge by anything from almost nothing to about 1.2 eV, and no value from this spectrum is corrected for that. If p, d or f levels of Np form a band edge, spin–orbit coupling mixes them, which can brighten a weak or forbidden transition, though not one that parity forbids, and can shrink the spread between polarisations. r²SCAN misplaces the f levels of Np, so the transitions from or to them are unreliable.", "The remaining notes are on the crystal's structure and ground state.", "The magnetic order is undecided, since the lowest states are too close to rank with confidence.", "The gap depends on the order: in r²SCAN and on the same k-points, another state, with opposed spins and no net moment, has a gap that is 0.06 eV wider."]}, "run_times": {"this_property": ["HSE06 single point with band energies, 2 runs (12 atoms, 4×4×4 k-mesh, bands at 4 k-points, spin-polarised): 2.4 to 2.8 min each on 16 vCPUs (Intel Xeon).", "PBEsol+U single point, 2 runs (12 atoms, 3×3×3 k-mesh, spin-polarised): 7 to 11 s each on 4 vCPUs (Intel Xeon).", "PBEsol+U search for the lowest filling of the orbitals (12 atoms, 3×3×3 k-mesh, spin-polarised, light settings): 26 s on 4 vCPUs (Intel Xeon).", "r²SCAN single point with independent-particle optics, 2 runs (12 atoms, 288 k-points, spin-polarised): 46 s (1 k-point for the optics, 28 empty bands) and 5.7 min (43 empty bands, k·p interpolation between the k-points) on 16 vCPUs (Intel Xeon).", "Together these used 3.2 vCPU-hours."]}}